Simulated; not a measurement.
{"formula": "Hf3Co2Ir", "space_group": "Cmmm", "property": "plasma frequency and Fermi velocity", "method": {"name": "r²SCAN", "program": "The DFT code and BoltzTraP2 26.3.1", "known_error": "In our tests on 28 metals, its plasma frequencies missed the measured ones by 13% in the median and were mostly too high, most of all in the magnets Fe and FeSn, at 1.7 and 2.6 times the measured."}, "notes": ["BoltzTraP2 interpolated the bands from 860 irreducible k-points. The sums over the Fermi surface are at 300 K, without spin–orbit coupling. The plasma frequency is Drude's, unscreened. All electrons are taken to have one mean free path λ, which isn't calculated. Correlations that make electrons heavier are left out.", "These are the figures of the magnetic order that is given, and can change much with that order.", "The remaining notes are on the crystal's structure and ground state.", "r²SCAN can give a metal moments that are too large, or that the real one lacks, and can choose the wrong order."], "structure": {"cell": {"a": 4.524, "b": 13.581, "c": 3.226}, "sites": [["Hf", "2a", 0, 0, 0], ["Hf", "4i", 0, 0.3297, 0], ["Co", "4j", 0, 0.1657, 0.5], ["Ir", "2c", 0.5, 0, 0.5]], "relaxed_in": "r²SCAN", "starting_structure": "a calculated one from the Alexandria database"}, "values": {"plasma_frequency_eV": 3.99, "rms_fermi_velocity_1e5_m_per_s": 4.58, "resistivity_times_mean_free_path_1e-16_ohm_m2": 14.9, "lowest_plasma_frequency_eV": 3.27, "highest_plasma_frequency_eV": 4.82, "resistivity_times_mean_free_path_along_best_axis_1e-16_ohm_m2": 10.5, "resistivity_times_mean_free_path_along_worst_axis_1e-16_ohm_m2": 21.8, "spin_polarisation_of_current_percent": 39}, "ground_state": {"method": "r²SCAN", "program": "dft", "energy_above_hull_meV_per_atom": 0, "magnetic_order": "ferromagnetic"}, "notes_on_the_results": {"notes": ["The plasma frequency is 4.82 eV along c, 3.71 along a and 3.27 along b, with a root mean square of 3.99.", "The resistivity times λ is 10.5 × 10⁻¹⁶ Ω m² along c, 16.6 along a and 21.8 along b, with a harmonic mean of 14.9.", "The mean plasma frequency is 3.32 eV for the majority spin and 2.21 eV for the minority spin, which add in squares. In these sums the two spins have 0.36 and 0.12 states per eV and atom, with root-mean-square velocities of 4.40 and 5.09 × 10⁵ m/s. With one relaxation time, the current's spin polarisation is 39%, in favour of the majority spin."]}, "run_times": {"this_property": ["r²SCAN single point with band energies, 6 runs (6 atoms, 864 k-points, spin-polarised): from 13 s (bands at 136 k-points) to 23 s (bands at 320 k-points) on 16 vCPUs (AMD EPYC), summing to 1.9 min.", "BoltzTraP2, band interpolation and Boltzmann transport, 3 runs (6 atoms, 10 bands): from 8 s (136 irreducible k-points) to 10 s (860 irreducible k-points) on 4 vCPUs (Intel Xeon), summing to 26 s.", "Together these used 32 vCPU-minutes."]}}